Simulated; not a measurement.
{"formula": "SrMgPt2Ga2", "space_group": "P-3m1", "property": "orbital make-up of the electronic states", "method": {"name": "r²SCAN, with Löwdin's projections of the states", "program": "our DFT code", "known_error": "In our tests on 61 crystals, our DFT code and VASP agreed within 0.05 eV on a centre and 1 point on a share nine times in ten, but another choice of orbitals often changes a share by 10 to 60% of itself, and typically moves a centre by 0.1 eV, or by 0.3 for an early metal's d and 0.7 for a metal's p."}, "notes": ["Our DFT code projects the states on free atoms' orbitals, made orthogonal by Löwdin's method, and our own script averages over energy, so counts and shares are approximate.", "A shell's centre is the mean energy of the middle 80% of its filled states, over all its element's atoms, and its marks are the means around their 10% and 90% points. Its count includes its share of the bonds, so a formally empty shell has one too.", "Energies are from the Fermi level, and states are counted down to −12 eV, or −17 for Ga 4s and Ga 4p. A shell may have gaps between its marks, so its centre is a mean and needn't be a level. Weight in a distant band can pull a mark far out, and the centre too.", "Densities of states are of both spins, and are converged to about 5%, except beside narrow peaks and in dips. Those at the Fermi level are averaged over about 0.1 eV, so beside a steep edge they take in its tail.", "The rest of the states lies in shells that aren't named, such as most elements' outer s, or in no orbital, as between the atoms. Most metals' empty p shells aren't projected on, so their neighbours' counts and shares take in part of that weight.", "The empty d shell of Sr is projected on for the shares, and not for the counts.", "The d shell of Sr is wide enough to take in part of the neighbours' states, so its weight at the Fermi level can be too high.", "These states are calculated without spin–orbit coupling, which would split Pt 5d."], "structure": {"cell": {"a": 4.379, "c": 7.288}, "sites": [["Sr", "1a", 0, 0, 0], ["Mg", "1b", 0, 0, 0.5], ["Pt", "2d", "1/3", "2/3", 0.3171], ["Ga", "2d", "1/3", "2/3", 0.6884]], "relaxed_in": "r²SCAN", "starting_structure": "a calculated one from the Alexandria database"}, "values": {"filled_shells": {"Pt 5d": {"electrons_per_atom": 9.2, "centre_eV": -3.41, "lower_mark_eV": -5.0, "upper_mark_eV": -2.2}, "Ga 4s": {"electrons_per_atom": 1.4, "centre_eV": -6.62, "lower_mark_eV": -8.9, "upper_mark_eV": -1.5}, "Ga 4p": {"electrons_per_atom": 2.6, "centre_eV": -3.12, "lower_mark_eV": -6.1, "upper_mark_eV": -0.4}}, "states_at_the_fermi_level_per_eV_per_atom": 0.38, "mean_states_per_eV_per_atom_in_ranges_from_the_fermi_level": {"−1.5 to 0 eV": 0.36, "−0.3 to 0 eV": 0.41, "0 to 0.3 eV": 0.42, "0 to 1.5 eV": 0.37}, "shares_at_the_fermi_level_percent": {"Ga 4p": 49, "Pt 5d": 20, "Sr 4d": 13, "Ga 4s": 5, "the rest": 12}, "states_at_the_fermi_level_per_eV_per_atom_of_its_element": {"Sr 4d": 0.31, "Pt 5d": 0.23, "Ga 4s": 0.061, "Ga 4p": 0.56}}, "ground_state": {"method": "r²SCAN", "program": "our DFT code", "energy_above_hull_meV_per_atom": 0, "magnetic_order": "none"}, "notes_on_the_results": {"notes": ["Within 1.5 eV of the Fermi level the density of states, per eV and atom and averaged over about 0.1 eV, is highest (0.43) at −0.20 eV. Within 1.5 eV of the Fermi level it is lowest (0.29) at −1.30 eV."]}, "run_times": {"this_property": ["Our DFT code, r²SCAN single point with density of states, 2 runs (6 atoms, 405 k-points, 2,601-point k-mesh for the density of states): 33 to 45 s each on 4 vCPUs (AMD EPYC).", "Of these, the runs added for the analysis of the shells (methods run: r²SCAN) used 2.2 vCPU-minutes.", "Of these, the runs added for the analysis of the Fermi level (methods run: r²SCAN) used 3.0 vCPU-minutes.", "A calculation may also rest on runs that weren't added for it."]}}